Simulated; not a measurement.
{"property": "binding energies and charge levels of a defect pair", "host": "α-Al₂O₃", "formula": "Al2O3", "space_group": "R-3c", "defect": "Mg on a site of Al next to Ti on a site of Al", "symbol": "Mg_Al–Ti_Al", "method": "The defects' values and the gaps are calculated by DFT, and not measured. The main ones are the hybrid HSE06's, with PBE0's and r²SCAN's beside them where those were obtained. The program is the DFT code, a plane-wave PAW code, at 420 eV, with one mean-value k-point in each supercell. In every functional the cell is held at r²SCAN's lattice, and the host's sites and the distances between them are r²SCAN's. At each charge r²SCAN relaxed many starts in the small cell (sites, bonds made or broken, spins and random moves), and the best of those in the main cell. HSE06 then relaxed the best few at the charges that might be stable, with further starts where a carrier might settle on one atom. PBE0, whose gap is wider, relaxed HSE06's lowest states again. Charged cells have Kumagai and Oba's correction (Phys. Rev. B 89, 195205), by our own code, with the static permittivity. Band edges are the perfect crystal's in the same functional, a hybrid's from a coarse mesh plus r²SCAN's change to a fine one, and they aren't shifted to the measured gap. As a check of the size, r²SCAN's lowest structures were relaxed again in the large cell. There is no spin–orbit coupling, dispersion term or vibrational energy. Each run's spin is collinear and fixed. Open shells with no net spin were tried only on dangling bonds in a covalent crystal, or where some moments had turned over by themselves. Holes on separate anions were mostly tried only with parallel spins, so their net spin is undecided.", "known_error": "Against 60 measured levels of pairs, most of them in Si and none a deep one in an oxide, this method's HSE06 missed by 0.09 eV on average and by at most 0.42, so close levels or spins may be in the wrong order, and 14 of the 60 came out metastable or at or beyond a band's edge. Against 18 measured binding energies HSE06 missed by 0.21 eV on average and by at most 0.74, nearly always binding too strongly. Other functionals' values weren't checked against measurements. Levels in wide-gap oxides and nitrides are probably less sure, since they move with the share of exact exchange. The large cell moved about 95% of r²SCAN's levels and bindings by 0.09 eV or less, though it tends to move a layered host's further. Searching 61 defects again, with three times the random moves, found a lower state in HSE06 for 5 of them, by 0.2 to 0.5 eV, and at 7 of 183 stable charges.", "definitions": "The two parts are nearest neighbours of their kinds of site, and an interstitial lies beside its partner or on an atom beside it. A binding energy is the separate parts' energy less the pair's, so it's positive where they attract. At a fixed charge the parts share it in the cheapest way that their counted states allow, which may leave a hole (h⁺) or an electron (e⁻) to the crystal. At a given Fermi level each has its own stable charge, and electrons come and go at that level. A neutral defect is the lowest of its neutral state and its charged ones with their carriers given to the crystal, at the band's edge or self-trapped. Each charge has the lowest sites, shape and spin that were found for it, so a level may join states on unlike sites. Levels are thermodynamic. Stable charges, structures and unlabelled values are HSE06's. A level at or just beyond an edge is of a localised state, and may lie inside the real gap, above all where HSE06's is too narrow. Another functional's values are for the same charges, from its own valence band, and may lie outside its own gap. They're left out where no such state was obtained in it, or its lowest isn't counted. A state isn't counted if a carrier has over 30% of its weight spread on the far half of the atoms, so shallow, hydrogen-like levels are missing, and such a donor or acceptor shows as charged across the gap. Nor is one in which the host breaks down at an extreme charge, by joining its anions with more holes than the parts bring or by further atoms leaving their sites, though most that have a milder charge's shape do count, as do most pairs with v_O at +2. Such states weren't searched in full. A state's energy is its cell's less the perfect cell's, with its electrons exchanged at the valence band's top and no reservoir for its atoms. Its nearest atoms are in Å from its middle. An atom's moment is the spin in its share of the cell, which can be a neighbour's dangling bond's. A small v is a vacancy.", "notes_with_values_in_HSE06_unless_they_name_another_method": [], "band_gap_eV": {"HSE06": 8.11, "PBE0": 8.86, "r2SCAN": 7.14}, "binding_energies": {"at_fixed_charge": [{"reaction": "Mg_Al(0) + Ti_Al(+1) → Mg_Al–Ti_Al(+1)", "binding_eV": {"HSE06": 0.2, "PBE0": 0.2}}, {"reaction": "Mg_Al(-1) + Ti_Al(+1) → Mg_Al–Ti_Al(0)", "binding_eV": {"HSE06": 0.57, "PBE0": 0.57, "r2SCAN": 0.58, "r2SCAN_in_the_large_cell": 0.58}}, {"reaction": "Mg_Al(-1) + Ti_Al(0) → Mg_Al–Ti_Al(-1)", "binding_eV": {"HSE06": 0.1, "PBE0": 0.1, "r2SCAN": 0.1, "r2SCAN_in_the_large_cell": 0.11}}, {"reaction": "Mg_Al(-1) + Ti_Al(-1) → Mg_Al–Ti_Al(-2)", "binding_eV": {"HSE06": -0.46, "PBE0": -0.46, "r2SCAN": -0.47, "r2SCAN_in_the_large_cell": -0.47}}], "by_fermi_level_in_HSE06": [{"fermi_level": "the valence band's top", "reaction": "Mg_Al(+1) + Ti_Al(+1) + e⁻ → Mg_Al–Ti_Al(+1)", "binding_eV": {"HSE06": -0.08}}, {"fermi_level": "mid-gap", "reaction": "Mg_Al(-1) + Ti_Al(+1) → Mg_Al–Ti_Al(0)", "binding_eV": {"HSE06": 0.57}}, {"fermi_level": "the conduction band's bottom", "reaction": "Mg_Al(-1) + Ti_Al(-1) → Mg_Al–Ti_Al(-2)", "binding_eV": {"HSE06": -0.46}}], "between_neutral_defects_in_HSE06": {"binding_eV": {"HSE06": 3.95}, "with_their_carriers_in_the_crystal": []}, "further_apart_in_r2SCAN": {"charge": 0, "about": "Some pairings beyond nearest neighbours, on the nearest pair's kinds of site, each relaxed once at its spin, with no search. A negative energy means that it's bound more strongly.", "pairings": [{"sites_apart_Å": 3.85, "energy_above_the_nearest_pair_eV": {"r2SCAN": 0.19}}]}}, "stable_charges_in_HSE06": [1, 0, -1, -2], "charge_transition_levels": [{"transition": "(+1/0)", "above_valence_band_eV": {"HSE06": 0.32, "PBE0": 0.69}, "below_conduction_band_in_HSE06_eV": 7.79}, {"transition": "(0/-1)", "above_valence_band_eV": {"HSE06": 4.54, "PBE0": 4.92, "r2SCAN": 4.09, "r2SCAN_in_the_large_cell": 4.08}, "below_conduction_band_in_HSE06_eV": 3.57}, {"transition": "(-1/-2)", "above_valence_band_eV": {"HSE06": 6.81, "PBE0": 7.19, "r2SCAN": 6.1, "r2SCAN_in_the_large_cell": 6.11}, "below_conduction_band_in_HSE06_eV": 1.3}], "parts_alone": {"Mg_Al": {"stable_charges_in_HSE06": [1, 0, -1], "charge_transition_levels": [{"transition": "(+1/0)", "above_valence_band_eV": {"HSE06": 0.28, "PBE0": 0.66}, "below_conduction_band_in_HSE06_eV": 7.82}, {"transition": "(0/-1)", "above_valence_band_eV": {"HSE06": 0.69, "PBE0": 1.06, "r2SCAN": 0.21, "r2SCAN_in_the_large_cell": 0.2}, "below_conduction_band_in_HSE06_eV": 7.42}]}, "Ti_Al": {"stable_charges_in_HSE06": [1, 0, -1], "charge_transition_levels": [{"transition": "(+1/0)", "above_valence_band_eV": {"HSE06": 4.07, "PBE0": 4.45, "r2SCAN": 3.61, "r2SCAN_in_the_large_cell": 3.61}, "below_conduction_band_in_HSE06_eV": 4.04}, {"transition": "(0/-1)", "above_valence_band_eV": {"HSE06": 6.25, "PBE0": 6.63, "r2SCAN": 5.53, "r2SCAN_in_the_large_cell": 5.52}, "below_conduction_band_in_HSE06_eV": 1.86}]}}, "states": [{"method": "HSE06", "charge": 2, "stable_for_fermi_levels_eV": null, "net_spin_μB": 2, "structure": "One Mg lies on a 6-fold site of Al, with 6 O at 1.92 to 2.29 Å. One Ti lies on a 6-fold site of Al, with 6 O at 1.87 to 2.05 Å. Those two atoms are 2.77 Å apart. Its largest moments, in μB, are 0.68 on O, 0.60 on O and 0.29 on O.", "energy_eV": {"HSE06": -3346.22}, "of_which_Kumagai_Oba_correction_eV": 0.773}, {"method": "HSE06", "charge": 1, "stable_for_fermi_levels_eV": [0.0, 0.32], "net_spin_μB": 1, "structure": "One Mg lies on a 6-fold site of Al, with 6 O at 1.91 to 2.33 Å. One Ti lies on a 6-fold site of Al, with 6 O at 1.86 to 2.06 Å. Those two atoms are 2.79 Å apart. Its largest moments, in μB, are 0.66 on O and 0.22 on O.", "energy_eV": {"HSE06": -3346.354}, "of_which_Kumagai_Oba_correction_eV": 0.242, "nearest_atoms": ["Mg -0.01 -1.36 0.33", "Ti 0.01 1.36 -0.33", "O 0.77 -0.10 -1.19", "O -1.67 1.48 -1.15", "O 0.93 2.79 -1.14", "O -0.97 -2.85 1.03", "O -0.76 0.24 1.09", "O 1.78 -1.50 1.04", "O 1.49 1.40 1.04", "O -0.74 2.70 1.04", "O -1.43 -1.40 -1.20", "O 0.86 -2.76 -1.32", "O 1.48 -4.08 -3.26"], "next_state_found": {"method": "HSE06", "higher_by_eV": {"HSE06": 0.09}, "net_spin_μB": 1, "structure": "One Mg lies on a 6-fold site of Al, with 6 O at 1.94 to 2.08 Å. One Ti lies on a 6-fold site of Al, with 6 O at 1.84 to 2.06 Å. Those two atoms are 2.80 Å apart. Its largest moments, in μB, are 0.68 on O."}}, {"method": "HSE06", "charge": 0, "stable_for_fermi_levels_eV": [0.32, 4.54], "net_spin_μB": 0, "structure": "One Mg lies on a 6-fold site of Al, with 6 O at 1.91 to 2.15 Å. One Ti lies on a 6-fold site of Al, with 6 O at 1.83 to 2.07 Å. Those two atoms are 2.83 Å apart.", "energy_eV": {"HSE06": -3346.035}, "of_which_Kumagai_Oba_correction_eV": 0, "nearest_atoms": ["Mg 0.00 -1.38 0.30", "Ti 0.00 1.38 -0.30", "O 0.78 -0.02 -1.18", "O -1.68 1.53 -1.12", "O 0.93 2.83 -1.11", "O -1.00 -2.80 1.09", "O 1.77 -1.44 1.08", "O -0.75 0.26 1.11", "O 1.49 1.45 1.08", "O 0.77 -2.61 -1.18", "O -0.75 2.74 1.08", "O -1.49 -1.33 -1.17"], "next_state_found": {"method": "HSE06", "higher_by_eV": {"HSE06": 0.08}, "net_spin_μB": 0, "structure": "One Mg lies on a 6-fold site of Al, with 6 O at 1.93 to 2.12 Å. One Ti lies on a 6-fold site of Al, with 6 O at 1.81 to 2.05 Å. Those two atoms are 3.53 Å apart."}}, {"method": "HSE06", "charge": -1, "stable_for_fermi_levels_eV": [4.54, 6.81], "net_spin_μB": 1, "structure": "One Mg lies on a 6-fold site of Al, with 6 O at 1.93 to 2.12 Å. One Ti lies on a 6-fold site of Al, with 6 O at 1.89 to 2.10 Å. Those two atoms are 2.79 Å apart. Its largest moments, in μB, are 0.88 on Ti.", "energy_eV": {"HSE06": -3341.496}, "of_which_Kumagai_Oba_correction_eV": 0.085, "nearest_atoms": ["Mg -0.01 -1.36 0.30", "Ti 0.01 1.36 -0.30", "O 0.78 -0.10 -1.21", "O -1.02 -2.81 1.10", "O 1.76 -1.46 1.09", "O -0.79 0.21 1.17", "O 0.98 2.89 -1.14", "O -1.79 1.54 -1.14", "O 1.51 1.44 1.12", "O -1.51 -1.34 -1.16", "O 0.75 -2.64 -1.17", "O -0.77 2.73 1.09"], "next_state_found": {"method": "HSE06", "higher_by_eV": {"HSE06": 0.04}, "net_spin_μB": 1, "structure": "One Mg lies on a 6-fold site of Al, with 6 O at 1.94 to 2.09 Å. One Ti lies on a 6-fold site of Al, with 6 O at 1.87 to 2.09 Å. Those two atoms are 3.17 Å apart. Its largest moments, in μB, are 0.88 on Ti."}}, {"method": "HSE06", "charge": -2, "stable_for_fermi_levels_eV": [6.81, 8.11], "net_spin_μB": 2, "structure": "One Mg lies on a 6-fold site of Al, with 6 O at 1.94 to 2.13 Å. One Ti lies on a 6-fold site of Al, with 6 O at 2.01 to 2.15 Å. Those two atoms are 2.79 Å apart. Its largest moments, in μB, are 1.66 on Ti.", "energy_eV": {"HSE06": -3334.691}, "of_which_Kumagai_Oba_correction_eV": 0.523, "nearest_atoms": ["Mg 0.00 -1.36 0.30", "Ti 0.00 1.36 -0.30", "O 0.79 0.15 1.23", "O -1.77 -1.51 1.12", "O 1.00 -2.84 1.12", "O -0.82 -0.24 -1.20", "O -1.04 2.91 -1.13", "O 1.87 1.51 -1.14", "O 1.51 -1.40 -1.15", "O -0.76 -2.73 -1.14", "O -1.54 1.40 1.19", "O 0.79 2.71 1.17"], "next_state_found": {"method": "HSE06", "higher_by_eV": {"HSE06": 0.04}, "net_spin_μB": 2, "structure": "One Mg lies on a 6-fold site of Al, with 6 O at 1.90 to 2.13 Å. One Ti lies on a 6-fold site of Al, with 6 O at 2.00 to 2.15 Å. Those two atoms are 3.16 Å apart. Its largest moments, in μB, are 1.65 on Ti."}}], "search": {"charges_tried": [-4, -3, -2, -1, 0, 1, 2, 3], "r2SCAN_relaxations_in_the_small_cell": 399, "r2SCAN_relaxations_in_the_main_cell": 27, "HSE06_relaxations": 19}, "host_crystal": {"lattice": "relaxed in r²SCAN", "primitive_cell_Å": ["-4.7587 0.0000 0.0000", "2.3794 -4.1212 0.0000", "-2.3794 1.3737 4.3315"], "atoms_Å": ["Al -4.7587 0.0000 1.9243", "Al 0.0000 -2.7474 2.4072", "Al -2.3794 -1.3737 0.2415", "Al -2.3794 -1.3737 4.0901", "O -3.3008 0.0000 3.2487", "O -1.4579 -2.7474 1.0829", "O -3.1083 -2.8586 3.2487", "O -1.6504 0.1112 1.0829", "O -0.7289 -1.2626 3.2487", "O -4.0298 -1.4849 1.0829"], "static_permittivity_in_r2SCAN_xx_yy_zz": [9.3, 9.3, 11.3], "supercells": {"small": {"atoms": 80, "nearest_image_Å": 9.5}, "main": {"atoms": 190, "nearest_image_Å": 12.7, "matrix": [[-2, -3, -1], [0, 2, -1], [3, 0, -1]], "k_point": [0.23, -0.23, -0.25]}, "large": {"atoms": 380, "nearest_image_Å": 16.1}}}, "run_times": ["search of many r²SCAN relaxations, four at a time, in the small cell, 11 runs (80 atoms): 455 to 1,613 s each on 16 vCPUs (AMD EPYC).", "r²SCAN relaxation, in the main cell, 29 runs: 32 to 411 s each on 8 vCPUs (AMD EPYC, Intel Xeon).", "HSE06 band edges, in the primitive cell (10 atoms): 9 s on 32 vCPUs (AMD EPYC).", "r²SCAN band edges, in the primitive cell, 2 runs (10 atoms): 8 to 29 s each on 32 vCPUs (AMD EPYC).", "HSE06 relaxation, in the main cell, 20 runs: 5 to 21 s each on one H100.", "r²SCAN relaxation, in the large cell: 32 s on 32 vCPUs (AMD EPYC).", "r²SCAN relaxation, in the large cell, 4 runs: 5 to 9 s each on one H100.", "PBE0 relaxation, in the main cell, 6 runs: 5 to 11 s each on one H100.", "PBE0 band edges, in the primitive cell (10 atoms): 10 s on 32 vCPUs (AMD EPYC)."]}